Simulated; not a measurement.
{"material": "amorphous Si₄₁Al₃₃Ta₂₆ oxynitride with 7% N", "family": "silicate, aluminate and oxynitride glasses", "design": {"Al": 33, "Mg": 0, "Sr": 0, "La": 0, "Y": 0, "Sc": 0, "Ta": 26, "Ti": 0, "nitrogen": 7}, "nominal_atomic_percent": {"Si": 14.14, "Al": 11.38, "Ta": 8.97, "O": 60.91, "N": 4.58}, "method": "A learned potential (a NEP fitted to r²SCAN) cooled 16 melts of about 400 atoms from 3605 K at 7 K/ps in LAMMPS. Anions were kept from pairing in the melts, and any percentage of N in the name is of the anions. The densities and neighbours are the potential's, at 300 K, over the 16 that stayed amorphous. The mean coordination counts the anions around a cation, which lie within 2.4 Å of Al, 2.1 Å of Si and 2.6 Å of Ta, or 0.1 Å more for nitrogen. The neighbours are counted in the same way. The rest are means over small cells, which the potential quenched faster. r²SCAN in the DFT code relaxed the atoms without spin, in a cell whose volume the potential had set, and HSE06 was run on the result. A gap lies between a cell's highest filled and lowest empty levels at Γ, so tail and defect states count. The formation energy is from the elements' crystals and O₂ and N₂ molecules, with no correction. The quench is many orders of magnitude faster than any real melt's, and the glass has no hydrogen or pores, so a deposited film may be denser or lighter. This composition may crystallise, unmix or lose nitrogen when it is really melted.", "check_against_measurements": {"summary": "This method's density was compared with 56 measurements on bulk silicate, aluminate and oxynitride glasses, of which 23 were new after the potential's last refit. It was 4% low on average and 11% low at worst, in the only glass with Ta, and a change between two glasses was off by 3.7% (root mean square). Only one glass had Ti, and every one with nitrogen also had Mg, Sr, Sc, Y or La. The number density is the same quantity over the known mean mass, so it has the same errors. No deposited film was compared, and nor was any gap, formation energy or coordination number.", "properties": {"density": {"bar": "met", "least_change_taken_as_resolved": "8%"}, "number density": {"bar": "met", "least_change_taken_as_resolved": "8%"}}}, "density_g_per_cm3": {"mean": 3.876, "standard_error": 0.018}, "atoms_per_nm3": {"mean": 69.328, "standard_error": 0.322}, "mean_coordination": {"mean": 4.353, "standard_error": 0.011}, "formation_energy_ev_per_atom": {"mean": -2.811, "standard_error": 0.007}, "r2scan_gap_ev": {"mean": 3.329, "standard_error": 0.143}, "hse06_gap_ev": {"mean": 4.322, "standard_error": 0.148}, "each_glass_density_g_per_cm3": [3.862, 3.974, 3.856, 3.871, 3.954, 3.824, 3.869, 3.848, 3.769, 3.759, 4.007, 3.919, 3.906, 3.875, 3.941, 3.789], "neighbours": {"Al": {"O": {"number": 3.934, "distance_angstrom": 1.796}, "N": {"number": 0.267, "distance_angstrom": 1.894}}, "Si": {"O": {"number": 3.619, "distance_angstrom": 1.632}, "N": {"number": 0.384, "distance_angstrom": 1.716}}, "Ta": {"O": {"number": 4.511, "distance_angstrom": 1.97}, "N": {"number": 0.583, "distance_angstrom": 2.005}}}, "small_cells": {"asked": 6, "relaxed": 6, "with_hse06": 6, "whose_relaxation_ended_early": 0, "with_crystalline_order": 0}, "run_times": ["a learned potential's quench at 7 K/ps in LAMMPS, 4 melts to a run, 4 runs (400 to 403 atoms): 3,583 to 3,800 s each on 4 vCPUs (AMD EPYC, Intel Xeon).", "a learned potential's quench of 6 small cells in LAMMPS (78 atoms): 289 s on 4 vCPUs (AMD EPYC).", "r²SCAN relaxation, 6 runs (78 to 81 atoms): 31 to 60 s each on 16 vCPUs (AMD EPYC, Intel Xeon).", "r²SCAN single point, 6 runs (78 to 81 atoms): 6 to 8 s each on 16 vCPUs (AMD EPYC).", "HSE06 single point, 6 runs (78 to 81 atoms): 12 to 31 s each on 16 vCPUs (AMD EPYC, Intel Xeon)."]}